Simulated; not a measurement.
{"material": "amorphous Al₀.₆Sr₀.₄O₁.₃ on InAs", "family": "amorphous insulators on silicon, germanium and other cubic channels", "design": {"channel": "InAs", "host": "Al", "guest": "Sr", "share": 0.4, "nitrogen": 0}, "what": "one periodic stack of amorphous Al₀.₆Sr₀.₄O₁.₃ and InAs(001), with two interfaces", "formula": "Al44In48Sr29As40O107", "method": "A stack is periodic, with two abrupt interfaces on InAs(001), and has no native oxide, interlayer, hydrogen or fixed charge. Both of the channel's faces end in In. The insulator has just enough extra anions to take the electrons of the faces' cut bonds. The insulator was melted and quenched between the faces by the learned potential PET-MAD, with every mass set to 25 u, under restraints that keep the channel whole, its back bonds free of anions, the anions apart and the film unpolarised. Then r²SCAN relaxed it for up to about eight steps at one k-point, with the channel's inner planes held, and lined up the two sides by the potentials at their atoms. The insulator's edges are medians over 6 cells of the glass alone, which PET-MAD quenched and r²SCAN relaxed. They are from PBE0 with 1/ε∞ of exact exchange, in one snapshot of PET-MAD's zero-point and 300 K vibrations. The channel's edges are HSE06's at r²SCAN's lattice, with the valence edge raised as spin–orbit coupling raises r²SCAN's. The code is our DFT code, but for the channel's lattice and spin–orbit shift and the glass's ε∞, which are VASP's.", "check_against_measurements": {"summary": "This method failed its check, against internal photoemission from one group on 12 channels and photoemission from seven groups on silicon. Between channels, a change in the insulator's conduction edge over the channel's valence edge was 0.68 eV off (root mean square), where 0.5 was allowed and predicting no change gives 0.70. A change of insulator was 0.69 eV off for electrons, against 0.64, and 0.87 for holes, against 0.92. Without silica, both were about twice as far off as predicting no change. Against internal photoemission, the conduction edges of insulators other than silica lay 0.5 eV too low on silicon, on average, and 0.5 eV too high on germanium. Barriers for holes were 0.7 eV too high on average, and Al₂O₃'s and HfO₂'s on silicon 0.9 to 2.3 eV too high. Nine of the alloy channels weren't compared, SiGe among them. The channel's gap, which the barrier for electrons subtracts, is unchecked, as are the density, the permittivity and the bonds.", "properties": {}}, "caveats": ["The potential feels no long-range field, and it sets where the ions near the interface end up, and so the interface's dipole. Melting eight pairs again in r²SCAN moved their mean barriers by up to 0.7 eV, and the standard errors leave that out.", "A stack has a gap if r²SCAN gives it over 0.3 eV at its one k-point. The others are averaged in, and the mean is unsound if they are the majority.", "By our own rule, a cell is partly crystallised if its cations' strongest Bragg peak is over half a perfect crystal's. Glassy ones have 0.15 to 0.4 of it, and some lie between.", "The hybrid's gaps of these glasses can miss those of real films by about 2 eV either way. Silica's is 9.9 eV against a measured 8.9 (Afanas'ev and Stesmans, 2000)."], "against_photoemission": "This very pair wasn't compared. In the check's Al₂O₃ on InAs, the insulator's conduction edge over the channel's valence edge is 0.26 eV above one group's measured value, and the barrier for holes is 0.80 eV above what follows from that group's gap of the insulator. This design may miss by another amount.", "this_stack": {"electron_barrier_ev": 3.334, "hole_barrier_ev": 2.587, "r2scan_gap_at_one_k_point_ev": 1.236}, "mean_of_all_stacks": {"electron_barrier_ev": 3.319, "hole_barrier_ev": 2.602, "percent_with_a_gap": 100.0}, "partly_crystallised": false, "strongest_bragg_peak_of_the_cations": 0.102, "mean_atom_of_the_channel_faces": {"bonds_to_insulator_anions": 2.312, "bonds_to_insulator_cations": 0.375, "bonds_along_the_face": 0.0, "share_with_under_four_bonds": 0.0}, "largest_force_left_ev_angstrom": 0.06, "quench_ps": 13.8, "structure_from_learned_potential": {"lattice_angstrom": [[12.219, 0.0, 0.0], [0.0, 12.219, 0.0], [0.0, 0.0, 35.795]], "sites_fractional": [["In", 0.9928, 0.0315, 0.4193], ["In", 0.2433, 0.2369, 0.4307], ["In", 0.0004, 0.5162, 0.4256], ["In", 0.2817, 0.7555, 0.426], ["In", 0.4903, 0.9959, 0.4272], ["In", 0.7743, 0.309, 0.4281], ["In", 0.4704, 0.4794, 0.4254], ["In", 0.7737, 0.7769, 0.4307], ["As", 0.1285, 0.3799, 0.3875], ["As", 0.3724, 0.1264, 0.3847], ["As", 0.1323, 0.8816, 0.3889], ["As", 0.3731, 0.6191, 0.3801], ["As", 0.623, 0.3853, 0.3839], ["As", 0.8604, 0.1501, 0.3813], ["As", 0.6322, 0.8833, 0.3833], ["As", 0.8737, 0.6382, 0.3846], ["In", 0.0052, 0.2573, 0.3418], ["In", 0.2515, 0.0006, 0.3412], ["In", 0.0068, 0.7567, 0.3424], ["In", 0.2441, 0.4959, 0.3401], ["In", 0.5024, 0.2487, 0.3418], ["In", 0.7517, 0.0048, 0.3402], ["In", 0.5068, 0.7559, 0.3416], ["In", 0.7525, 0.506, 0.3408], ["As", 0.125, 0.125, 0.2987], ["As", 0.375, 0.375, 0.2987], ["As", 0.125, 0.625, 0.2987], ["As", 0.375, 0.875, 0.2987], ["As", 0.625, 0.125, 0.2987], ["As", 0.875, 0.375, 0.2987], ["As", 0.625, 0.625, 0.2987], ["As", 0.875, 0.875, 0.2987], ["In", 0.0, 0.0, 0.256], ["In", 0.25, 0.25, 0.256], ["In", 0.0, 0.5, 0.256], ["In", 0.25, 0.75, 0.256], ["In", 0.5, 0.0, 0.256], ["In", 0.75, 0.25, 0.256], ["In", 0.5, 0.5, 0.256], ["In", 0.75, 0.75, 0.256], ["As", 0.125, 0.375, 0.2133], ["As", 0.375, 0.125, 0.2133], ["As", 0.125, 0.875, 0.2133], ["As", 0.375, 0.625, 0.2133], ["As", 0.625, 0.375, 0.2133], ["As", 0.875, 0.125, 0.2133], ["As", 0.625, 0.875, 0.2133], ["As", 0.875, 0.625, 0.2133], ["In", 0.0, 0.25, 0.1707], ["In", 0.25, 0.0, 0.1707], ["In", 0.0, 0.75, 0.1707], ["In", 0.25, 0.5, 0.1707], ["In", 0.5, 0.25, 0.1707], ["In", 0.75, 0.0, 0.1707], ["In", 0.5, 0.75, 0.1707], ["In", 0.75, 0.5, 0.1707], ["As", 0.125, 0.125, 0.128], ["As", 0.375, 0.375, 0.128], ["As", 0.125, 0.625, 0.128], ["As", 0.375, 0.875, 0.128], ["As", 0.625, 0.125, 0.128], ["As", 0.875, 0.375, 0.128], ["As", 0.625, 0.625, 0.128], ["As", 0.875, 0.875, 0.128], ["In", 0.985, 0.012, 0.0877], ["In", 0.2502, 0.2566, 0.0849], ["In", 0.9923, 0.5085, 0.087], ["In", 0.2447, 0.7544, 0.0881], ["In", 0.4987, 0.0063, 0.0845], ["In", 0.7456, 0.251, 0.0859], ["In", 0.4957, 0.5022, 0.084], ["In", 0.7453, 0.7544, 0.0842], ["As", 0.1218, 0.39, 0.0464], ["As", 0.382, 0.1387, 0.0412], ["As", 0.1133, 0.8819, 0.0496], ["As", 0.3596, 0.6282, 0.0441], ["As", 0.6174, 0.3675, 0.0398], ["As", 0.8541, 0.1168, 0.0433], ["As", 0.6296, 0.8857, 0.039], ["As", 0.8673, 0.6238, 0.0396], ["In", 0.9923, 0.2527, 0.0143], ["In", 0.2262, 0.0228, 0.0109], ["In", 0.0169, 0.7435, 0.0058], ["In", 0.2252, 0.5199, 0.9984], ["In", 0.5297, 0.2223, 0.9915], ["In", 0.7481, 0.9936, 0.985], ["In", 0.4529, 0.7937, 0.0122], ["In", 0.7748, 0.4559, 0.0018], ["Sr", 0.8492, 0.9939, 0.7469], ["O", 0.5367, 0.3988, 0.4764], ["Al", 0.433, 0.508, 0.6615], ["O", 0.1151, 0.017, 0.9263], ["Al", 0.3505, 0.8449, 0.9437], ["O", 0.008, 0.2186, 0.9148], ["Sr", 0.1953, 0.5898, 0.5989], ["O", 0.1246, 0.7213, 0.5465], ["Sr", 0.4777, 0.2449, 0.714], ["O", 0.8961, 0.1368, 0.6979], ["O", 0.008, 0.5048, 0.6093], ["O", 0.6506, 0.8263, 0.4681], ["O", 0.9182, 0.8041, 0.7067], ["Sr", 0.6994, 0.7599, 0.5328], ["O", 0.9001, 0.6426, 0.8247], ["O", 0.3176, 0.1942, 0.4829], ["O", 0.8224, 0.1472, 0.548], ["O", 0.5636, 0.5532, 0.9023], ["Al", 0.258, 0.9716, 0.8004], ["O", 0.8711, 0.7143, 0.6221], ["O", 0.4204, 0.8409, 0.444], ["O", 0.9807, 0.2592, 0.596], ["Al", 0.1032, 0.9937, 0.6965], ["Sr", 0.0737, 0.5474, 0.8394], ["Al", 0.5476, 0.4087, 0.7998], ["O", 0.069, 0.5889, 0.4756], ["O", 0.3757, 0.9641, 0.8278], ["Al", 0.9858, 0.9518, 0.9332], ["O", 0.5475, 0.2785, 0.7784], ["O", 0.7904, 0.6568, 0.7475], ["O", 0.7103, 0.0094, 0.6982], ["Al", 0.4244, 0.2998, 0.487], ["O", 0.7686, 0.2238, 0.476], ["Al", 0.7112, 0.8696, 0.8132], ["O", 0.3905, 0.3844, 0.8967], ["Al", 0.2192, 0.1684, 0.7374], ["Al", 0.3687, 0.6873, 0.5202], ["Sr", 0.738, 0.3077, 0.7561], ["Sr", 0.8521, 0.9203, 0.6339], ["O", 0.2167, 0.6892, 0.8217], ["Al", 0.6005, 0.9598, 0.7263], ["O", 0.4632, 0.7599, 0.9558], ["Al", 0.9788, 0.393, 0.5786], ["O", 0.6672, 0.4771, 0.7872], ["O", 0.7019, 0.9046, 0.9354], ["O", 0.2418, 0.9496, 0.5436], ["Al", 0.1189, 0.8281, 0.6484], ["Al", 0.2211, 0.8233, 0.5651], ["O", 0.2058, 0.8588, 0.6123], ["O", 0.1467, 0.9641, 0.8315], ["O", 0.7041, 0.7201, 0.8173], ["O", 0.7744, 0.7375, 0.8904], ["O", 0.2465, 0.7704, 0.9218], ["Sr", 0.5546, 0.0352, 0.9107], ["O", 0.9215, 0.3634, 0.7172], ["O", 0.4328, 0.4845, 0.783], ["Sr", 0.6752, 0.2995, 0.5308], ["Sr", 0.0188, 0.8201, 0.8458], ["Sr", 0.4294, 0.3197, 0.5956], ["O", 0.0237, 0.8215, 0.9534], ["Al", 0.3131, 0.5696, 0.8073], ["O", 0.0906, 0.2291, 0.7424], ["O", 0.524, 0.3941, 0.8474], ["Al", 0.2146, 0.7385, 0.7757], ["O", 0.3607, 0.5027, 0.7041], ["O", 0.8539, 0.8549, 0.7975], ["O", 0.6869, 0.5697, 0.6072], ["O", 0.8539, 0.7233, 0.4833], ["Sr", 0.8172, 0.2165, 0.934], ["O", 0.8378, 0.418, 0.5643], ["O", 0.0618, 0.8337, 0.4822], ["O", 0.4919, 0.0511, 0.733], ["O", 0.3134, 0.4083, 0.9721], ["Al", 0.837, 0.6901, 0.7012], ["Sr", 0.1708, 0.0028, 0.4859], ["O", 0.3401, 0.3844, 0.4537], ["O", 0.5231, 0.6186, 0.4591], ["O", 0.4796, 0.1702, 0.865], ["Al", 0.5731, 0.7111, 0.6923], ["O", 0.3025, 0.2825, 0.7379], ["O", 0.6922, 0.9365, 0.856], ["O", 0.3927, 0.9354, 0.9096], ["Sr", 0.876, 0.5378, 0.5091], ["O", 0.2154, 0.4659, 0.7991], ["O", 0.1095, 0.6271, 0.9714], ["O", 0.4919, 0.758, 0.5159], ["Al", 0.6797, 0.558, 0.748], ["O", 0.07, 0.4265, 0.8892], ["O", 0.0475, 0.6719, 0.8932], ["O", 0.6619, 0.5497, 0.523], ["O", 0.0795, 0.7217, 0.7606], ["Sr", 0.6419, 0.7015, 0.9408], ["O", 0.5391, 0.8415, 0.707], ["Al", 0.7799, 0.6412, 0.8547], ["O", 0.4074, 0.5468, 0.5229], ["O", 0.9954, 0.0545, 0.5044], ["Sr", 0.1637, 0.0662, 0.6009], ["Al", 0.5399, 0.5304, 0.4998], ["O", 0.7808, 0.513, 0.876], ["O", 0.8749, 0.9214, 0.4452], ["O", 0.9561, 0.028, 0.5863], ["O", 0.2625, 0.701, 0.4847], ["O", 0.8393, 0.9103, 0.5241], ["O", 0.1185, 0.1498, 0.9904], ["Al", 0.7444, 0.4434, 0.6001], ["O", 0.0411, 0.9642, 0.7395], ["Sr", 0.0522, 0.1276, 0.8066], ["O", 0.8965, 0.036, 0.9596], ["O", 0.1597, 0.2343, 0.8481], ["O", 0.7392, 0.5187, 0.9498], ["Sr", 0.5019, 0.6504, 0.5914], ["Al", 0.8317, 0.7138, 0.7902], ["O", 0.4941, 0.6414, 0.6599], ["O", 0.2173, 0.0772, 0.6988], ["Sr", 0.3161, 0.297, 0.8107], ["Al", 0.6503, 0.341, 0.6522], ["Al", 0.1173, 0.7116, 0.4976], ["Sr", 0.2127, 0.4686, 0.4993], ["Al", 0.0466, 0.8206, 0.7286], ["Al", 0.8825, 0.1564, 0.5946], ["O", 0.3214, 0.6476, 0.7621], ["O", 0.0536, 0.4077, 0.5362], ["O", 0.9127, 0.9257, 0.8914], ["Al", 0.1168, 0.7228, 0.9313], ["O", 0.2504, 0.1038, 0.7801], ["Al", 0.5231, 0.7638, 0.468], ["Al", 0.4592, 0.4979, 0.8755], ["Sr", 0.3547, 0.786, 0.861], ["O", 0.6732, 0.2386, 0.6862], ["O", 0.7221, 0.4686, 0.7136], ["O", 0.6403, 0.3398, 0.6013], ["O", 0.5181, 0.3884, 0.6631], ["Al", 0.109, 0.2933, 0.8888], ["O", 0.5323, 0.0582, 0.4774], ["O", 0.0446, 0.9566, 0.6535], ["Al", 0.967, 0.6167, 0.6363], ["Al", 0.3326, 0.3196, 0.9364], ["O", 0.3339, 0.1556, 0.593], ["Al", 0.6793, 0.4671, 0.9072], ["O", 0.2155, 0.2393, 0.9227], ["O", 0.8933, 0.4119, 0.4545], ["Sr", 0.9445, 0.5226, 0.9259], ["O", 0.8848, 0.1844, 0.7715], ["O", 0.8931, 0.3518, 0.9784], ["O", 0.6455, 0.3258, 0.9075], ["Al", 0.5121, 0.2914, 0.8883], ["Sr", 0.404, 0.08, 0.536], ["O", 0.7859, 0.4018, 0.6464], ["Al", 0.7759, 0.8812, 0.8934], ["O", 0.3628, 0.5026, 0.6189], ["Sr", 0.7231, 0.0325, 0.478], ["Sr", 0.3532, 0.9186, 0.7105], ["Sr", 0.9646, 0.2465, 0.4968], ["O", 0.098, 0.1496, 0.4445], ["Sr", 0.1796, 0.4314, 0.7328], ["Al", 0.9534, 0.2286, 0.7299], ["O", 0.7124, 0.7082, 0.676], ["Al", 0.8432, 0.4467, 0.6887], ["O", 0.4502, 0.2314, 0.9402], ["O", 0.6539, 0.9386, 0.7741], ["O", 0.328, 0.724, 0.5653], ["O", 0.3271, 0.8998, 0.9887], ["Sr", 0.5183, 0.0783, 0.804], ["Al", 0.7653, 0.1306, 0.6768], ["Al", 0.9205, 0.8527, 0.487], ["O", 0.5561, 0.6225, 0.7332], ["O", 0.4751, 0.2708, 0.5317], ["O", 0.9074, 0.5761, 0.6809], ["O", 0.7912, 0.1161, 0.6295], ["O", 0.2637, 0.8682, 0.767], ["Al", 0.1071, 0.1512, 0.9419], ["O", 0.6602, 0.7904, 0.5995], ["O", 0.1602, 0.846, 0.696], ["Al", 0.4232, 0.5654, 0.7419], ["O", 0.0862, 0.6906, 0.6445], ["Al", 0.907, 0.027, 0.5407], ["Al", 0.7298, 0.6939, 0.6248], ["O", 0.3863, 0.589, 0.8493], ["O", 0.6525, 0.1267, 0.9669], ["Sr", 0.272, 0.065, 0.8796]]}, "structure_after_r2scan": {"lattice_angstrom": [[12.219, 0.0, 0.0], [0.0, 12.219, 0.0], [0.0, 0.0, 35.795]], "sites_fractional": [["In", 0.9896, 0.0282, 0.428], ["In", 0.2506, 0.2268, 0.4304], ["In", 0.0027, 0.5073, 0.4252], ["In", 0.2817, 0.7497, 0.4256], ["In", 0.4951, 0.9855, 0.4269], ["In", 0.776, 0.2994, 0.4271], ["In", 0.4705, 0.4688, 0.4243], ["In", 0.7715, 0.7623, 0.4285], ["As", 0.132, 0.3728, 0.3876], ["As", 0.3772, 0.1181, 0.3841], ["As", 0.131, 0.881, 0.3914], ["As", 0.3736, 0.6136, 0.3799], ["As", 0.6253, 0.3793, 0.3831], ["As", 0.8669, 0.1417, 0.3829], ["As", 0.6335, 0.8768, 0.3821], ["As", 0.8772, 0.6293, 0.3833], ["In", 0.0047, 0.2548, 0.3423], ["In", 0.2483, 0.9969, 0.342], ["In", 0.0076, 0.757, 0.3433], ["In", 0.242, 0.4939, 0.3403], ["In", 0.5013, 0.2469, 0.3417], ["In", 0.7523, 0.0044, 0.3408], ["In", 0.5038, 0.7527, 0.3416], ["In", 0.7513, 0.5033, 0.3406], ["As", 0.125, 0.125, 0.2987], ["As", 0.375, 0.375, 0.2987], ["As", 0.125, 0.625, 0.2987], ["As", 0.375, 0.875, 0.2987], ["As", 0.625, 0.125, 0.2987], ["As", 0.875, 0.375, 0.2987], ["As", 0.625, 0.625, 0.2987], ["As", 0.875, 0.875, 0.2987], ["In", 0.0, 0.0, 0.256], ["In", 0.25, 0.25, 0.256], ["In", 0.0, 0.5, 0.256], ["In", 0.25, 0.75, 0.256], ["In", 0.5, 0.0, 0.256], ["In", 0.75, 0.25, 0.256], ["In", 0.5, 0.5, 0.256], ["In", 0.75, 0.75, 0.256], ["As", 0.125, 0.375, 0.2133], ["As", 0.375, 0.125, 0.2133], ["As", 0.125, 0.875, 0.2133], ["As", 0.375, 0.625, 0.2133], ["As", 0.625, 0.375, 0.2133], ["As", 0.875, 0.125, 0.2133], ["As", 0.625, 0.875, 0.2133], ["As", 0.875, 0.625, 0.2133], ["In", 0.0, 0.25, 0.1707], ["In", 0.25, 0.0, 0.1707], ["In", 0.0, 0.75, 0.1707], ["In", 0.25, 0.5, 0.1707], ["In", 0.5, 0.25, 0.1707], ["In", 0.75, 0.0, 0.1707], ["In", 0.5, 0.75, 0.1707], ["In", 0.75, 0.5, 0.1707], ["As", 0.125, 0.125, 0.128], ["As", 0.375, 0.375, 0.128], ["As", 0.125, 0.625, 0.128], ["As", 0.375, 0.875, 0.128], ["As", 0.625, 0.125, 0.128], ["As", 0.875, 0.375, 0.128], ["As", 0.625, 0.625, 0.128], ["As", 0.875, 0.875, 0.128], ["In", 0.9899, 0.0067, 0.0867], ["In", 0.2554, 0.2506, 0.0844], ["In", 0.9966, 0.5037, 0.0863], ["In", 0.2495, 0.749, 0.0873], ["In", 0.5015, 0.0033, 0.0842], ["In", 0.7501, 0.2456, 0.0847], ["In", 0.5009, 0.4964, 0.0834], ["In", 0.7496, 0.7494, 0.0839], ["As", 0.1265, 0.3827, 0.046], ["As", 0.3849, 0.1315, 0.0396], ["As", 0.1162, 0.8732, 0.0481], ["As", 0.3635, 0.6194, 0.0433], ["As", 0.62, 0.3582, 0.038], ["As", 0.8573, 0.1087, 0.042], ["As", 0.6344, 0.8813, 0.0391], ["As", 0.8696, 0.6159, 0.0385], ["In", 0.9997, 0.2425, 0.0137], ["In", 0.232, 0.0095, 0.0089], ["In", 0.0244, 0.7291, 0.0047], ["In", 0.2337, 0.5053, 0.9973], ["In", 0.5376, 0.2079, 0.9892], ["In", 0.7544, 0.9757, 0.9829], ["In", 0.4613, 0.7838, 0.0119], ["In", 0.7825, 0.4431, 0.0007], ["Sr", 0.8594, 0.9659, 0.744], ["O", 0.5418, 0.3838, 0.4748], ["Al", 0.4461, 0.4836, 0.6601], ["O", 0.1235, 0.9985, 0.927], ["Al", 0.3581, 0.8272, 0.943], ["O", 0.0141, 0.1987, 0.9134], ["Sr", 0.2081, 0.567, 0.5976], ["O", 0.132, 0.7031, 0.5461], ["Sr", 0.4933, 0.2202, 0.7137], ["O", 0.9117, 0.1087, 0.6949], ["O", 0.0221, 0.4794, 0.6085], ["O", 0.6529, 0.8133, 0.4667], ["O", 0.9299, 0.7776, 0.7062], ["Sr", 0.7038, 0.7418, 0.5308], ["O", 0.9106, 0.6182, 0.8236], ["O", 0.3282, 0.1775, 0.4817], ["O", 0.8324, 0.126, 0.5446], ["O", 0.5715, 0.5327, 0.9011], ["Al", 0.2715, 0.9457, 0.7989], ["O", 0.8836, 0.6861, 0.6202], ["O", 0.4233, 0.8306, 0.4435], ["O", 0.9915, 0.2376, 0.5928], ["Al", 0.1097, 0.9694, 0.6944], ["Sr", 0.0851, 0.5232, 0.8371], ["Al", 0.5595, 0.3832, 0.7989], ["O", 0.0723, 0.576, 0.4752], ["O", 0.3885, 0.9411, 0.8265], ["Al", 0.9934, 0.9332, 0.9319], ["O", 0.5618, 0.2525, 0.778], ["O", 0.802, 0.6298, 0.7461], ["O", 0.7206, 0.9854, 0.6958], ["Al", 0.4309, 0.2851, 0.4862], ["O", 0.7726, 0.2122, 0.4747], ["Al", 0.7226, 0.8449, 0.8108], ["O", 0.3972, 0.3653, 0.895], ["Al", 0.2309, 0.1416, 0.7352], ["Al", 0.3742, 0.6713, 0.5192], ["Sr", 0.7525, 0.2823, 0.7557], ["Sr", 0.8633, 0.8931, 0.6254], ["O", 0.2271, 0.6631, 0.8199], ["Al", 0.6115, 0.9351, 0.724], ["O", 0.4721, 0.7449, 0.9561], ["Al", 0.9895, 0.3725, 0.5768], ["O", 0.6788, 0.4518, 0.7862], ["O", 0.711, 0.8849, 0.9335], ["O", 0.2482, 0.9296, 0.542], ["Al", 0.1287, 0.8037, 0.6472], ["Al", 0.2295, 0.804, 0.5645], ["O", 0.216, 0.8381, 0.6116], ["O", 0.1612, 0.936, 0.8305], ["O", 0.7158, 0.6956, 0.8154], ["O", 0.7835, 0.7153, 0.8887], ["O", 0.2548, 0.7498, 0.922], ["Sr", 0.5626, 0.0129, 0.9086], ["O", 0.9316, 0.3355, 0.7154], ["O", 0.4451, 0.4579, 0.7813], ["Sr", 0.6787, 0.2887, 0.5285], ["Sr", 0.0282, 0.7955, 0.8443], ["Sr", 0.4387, 0.2963, 0.5953], ["O", 0.0305, 0.8024, 0.9518], ["Al", 0.3245, 0.5442, 0.8057], ["O", 0.103, 0.204, 0.7401], ["O", 0.5344, 0.3713, 0.8465], ["Al", 0.2267, 0.713, 0.7742], ["O", 0.3735, 0.478, 0.7025], ["O", 0.8654, 0.8299, 0.7955], ["O", 0.6966, 0.5461, 0.6053], ["O", 0.8548, 0.703, 0.4807], ["Sr", 0.8237, 0.2007, 0.9335], ["O", 0.8484, 0.3976, 0.5626], ["O", 0.0652, 0.8184, 0.4818], ["O", 0.5028, 0.026, 0.7313], ["O", 0.3173, 0.3905, 0.9706], ["Al", 0.8487, 0.6645, 0.7001], ["Sr", 0.1805, 0.991, 0.4852], ["O", 0.3448, 0.3703, 0.4531], ["O", 0.5285, 0.6056, 0.4578], ["O", 0.4876, 0.149, 0.864], ["Al", 0.5854, 0.6859, 0.6909], ["O", 0.3163, 0.2543, 0.7365], ["O", 0.7027, 0.9122, 0.8536], ["O", 0.4001, 0.9148, 0.9082], ["Sr", 0.8808, 0.5233, 0.5086], ["O", 0.2277, 0.4394, 0.7977], ["O", 0.1156, 0.6106, 0.9711], ["O", 0.4967, 0.7431, 0.5148], ["Al", 0.6911, 0.5319, 0.7468], ["O", 0.0787, 0.4039, 0.8871], ["O", 0.0585, 0.65, 0.892], ["O", 0.6657, 0.5322, 0.5222], ["O", 0.0913, 0.6977, 0.7597], ["Sr", 0.6484, 0.6815, 0.9391], ["O", 0.5505, 0.8168, 0.7046], ["Al", 0.7895, 0.6178, 0.8532], ["O", 0.4123, 0.5309, 0.5207], ["O", 0.9872, 0.0366, 0.4936], ["Sr", 0.1744, 0.0447, 0.6012], ["Al", 0.5449, 0.5151, 0.498], ["O", 0.7887, 0.4897, 0.8744], ["O", 0.8739, 0.9007, 0.4434], ["O", 0.9742, 0.0092, 0.5797], ["O", 0.2675, 0.6879, 0.484], ["O", 0.8477, 0.8887, 0.5227], ["O", 0.1232, 0.1385, 0.9896], ["Al", 0.7555, 0.4202, 0.5989], ["O", 0.0521, 0.9401, 0.7382], ["Sr", 0.0634, 0.098, 0.8039], ["O", 0.9034, 0.0161, 0.9585], ["O", 0.1669, 0.2075, 0.8465], ["O", 0.7477, 0.5003, 0.9483], ["Sr", 0.5119, 0.6263, 0.5899], ["Al", 0.8435, 0.6886, 0.7885], ["O", 0.5072, 0.6167, 0.6582], ["O", 0.2252, 0.0522, 0.6962], ["Sr", 0.3255, 0.2699, 0.8094], ["Al", 0.6626, 0.3157, 0.6506], ["Al", 0.123, 0.6975, 0.4973], ["Sr", 0.2165, 0.4551, 0.4978], ["Al", 0.0579, 0.7962, 0.7277], ["Al", 0.8952, 0.1338, 0.5908], ["O", 0.3327, 0.6212, 0.7605], ["O", 0.0626, 0.3894, 0.5343], ["O", 0.9224, 0.9043, 0.89], ["Al", 0.1241, 0.7031, 0.9304], ["O", 0.2595, 0.0765, 0.7781], ["Al", 0.5256, 0.751, 0.4669], ["Al", 0.4689, 0.4765, 0.8737], ["Sr", 0.3576, 0.7641, 0.8601], ["O", 0.6885, 0.2116, 0.6834], ["O", 0.7336, 0.4416, 0.7127], ["O", 0.6525, 0.3154, 0.5997], ["O", 0.5306, 0.3635, 0.6617], ["Al", 0.1158, 0.2703, 0.8865], ["O", 0.5394, 0.0459, 0.477], ["O", 0.0509, 0.9302, 0.6514], ["Al", 0.9798, 0.5909, 0.6355], ["Al", 0.3379, 0.3021, 0.9346], ["O", 0.3386, 0.1363, 0.5905], ["Al", 0.6871, 0.447, 0.9061], ["O", 0.2223, 0.2197, 0.9211], ["O", 0.896, 0.4014, 0.4535], ["Sr", 0.9539, 0.501, 0.9238], ["O", 0.8975, 0.1557, 0.7689], ["O", 0.9006, 0.3389, 0.9773], ["O", 0.6519, 0.3062, 0.9075], ["Al", 0.5189, 0.2701, 0.8879], ["Sr", 0.4131, 0.0635, 0.5351], ["O", 0.7975, 0.379, 0.6448], ["Al", 0.7855, 0.8591, 0.8915], ["O", 0.3758, 0.4795, 0.6173], ["Sr", 0.7285, 0.019, 0.4779], ["Sr", 0.3637, 0.895, 0.7084], ["Sr", 0.9678, 0.2386, 0.4956], ["O", 0.1058, 0.1491, 0.4467], ["Sr", 0.195, 0.4035, 0.7312], ["Al", 0.9658, 0.2009, 0.7274], ["O", 0.7248, 0.682, 0.6745], ["Al", 0.8542, 0.4211, 0.6876], ["O", 0.4559, 0.214, 0.9385], ["O", 0.6659, 0.9132, 0.7715], ["O", 0.336, 0.7042, 0.5647], ["O", 0.3352, 0.8873, 0.9875], ["Sr", 0.5323, 0.0531, 0.8028], ["Al", 0.7804, 0.1031, 0.6738], ["Al", 0.9226, 0.8303, 0.4843], ["O", 0.5683, 0.5971, 0.7316], ["O", 0.4817, 0.2564, 0.5308], ["O", 0.919, 0.5504, 0.6798], ["O", 0.8073, 0.0884, 0.6261], ["O", 0.2776, 0.8422, 0.7656], ["Al", 0.1134, 0.1342, 0.9411], ["O", 0.6777, 0.7695, 0.598], ["O", 0.1693, 0.8225, 0.6946], ["Al", 0.4356, 0.5398, 0.7405], ["O", 0.0987, 0.6656, 0.6431], ["Al", 0.9164, 0.0083, 0.5352], ["Al", 0.7419, 0.6687, 0.6234], ["O", 0.3983, 0.5678, 0.8471], ["O", 0.6581, 0.1089, 0.9653], ["Sr", 0.2805, 0.044, 0.8779]]}, "definitions": "The barrier for holes is the channel's valence edge less the insulator's, and that for electrons is the insulator's conduction edge less the channel's. By our own rule, the glass's valence edge passes over one filled level for every 20 anions, which in oxides usually puts it 0.2 to 0.7 eV under the highest, and with nitrogen can put it further. Its conduction edge passes over up to as many empty levels that are spread over fewer than ten atoms.", "run_times": ["r²SCAN and HSE06 on the channel's crystal in our DFT code (8 atoms): 52 s on 16 vCPUs (AMD EPYC).", "melt, quench and vibrations of the glass with PET-MAD, 6 runs (115 atoms): 1,566 to 2,793 s each on 4 vCPUs (AMD EPYC).", "r²SCAN relaxation of the glass in our DFT code, 6 runs (115 atoms): 110 to 306 s each on 16 vCPUs (AMD EPYC, Intel Xeon).", "levels of the glass in our DFT code, once with HSE06 and twice with dielectric-dependent PBE0, 6 runs (115 atoms): 234 to 694 s each on 16 vCPUs (AMD EPYC, Intel Xeon).", "melt and quench of the insulator on the channel with PET-MAD, 10 runs (268 atoms): 600 to 1,744 s each on 16 vCPUs (AMD EPYC, Intel Xeon).", "r²SCAN relaxation of the stack in our DFT code, 10 runs (268 atoms): 335 to 1,149 s each on 16 vCPUs (AMD EPYC, Intel Xeon)."]}